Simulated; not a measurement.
{"formula": "Mg5Zn4Sn", "space_group": "P4/mmm", "property": "relaxed structure and formation energy", "method": {"name": "r²SCAN", "program": "dft", "known_error": "On alloys and other crystals with few anions or none in our tests, it missed measured formation enthalpies by 0.05 eV per atom and volumes by 1.5% on average. Its competing phases and elements may have used any of our builds. Put on one zero, their energies agreed within 0.13 meV per atom in nine of ten, but about one magnetic run in fifty ended in another state."}, "notes": ["The values with spin–orbit coupling rest on a further run, with no atom moved. All the others leave it out.", "The hull is built from a list of measured and predicted phases of these elements, in the same method. Most of those were relaxed by a learned potential and then loosely by DFT, which in a few left the potential's cell as it was.", "The states at the Fermi level are averaged over about 0.1 eV.", "A label such as Mg1 counts that element's sites, in the structure's order.", "The formation energy is relative to hcp Mg, hcp Zn and grey Sn.", "Our list of phases has no other structure of this formula, so none was compared.", "r²SCAN puts grey tin, the reference for Sn, about 0.1 eV per atom too far below white tin, the metal (against the real difference in Mehl et al., arXiv:2010.07168). So a metal's formation energy can be about 0.1 eV too high for each Sn atom, as our fit to measured intermetallics also finds, with a wide scatter. That changes its energy above the hull only where elemental Sn is a competing phase."], "structure": {"cell": {"a": 3.231, "c": 17.863}, "sites": [["Mg", "1a", 0, 0, 0], ["Mg", "2g", 0, 0, 0.1854], ["Mg", "2g", 0, 0, 0.3731], ["Zn", "2h", 0.5, 0.5, 0.0928], ["Zn", "2h", 0.5, 0.5, 0.2791], ["Sn", "1d", 0.5, 0.5, 0.5]], "relaxed_in": "r²SCAN", "before_relaxation": {"source": "a calculated one from the Alexandria database", "space_group": "P4/mmm", "cell": {"a": 3.16, "c": 19.311}, "sites": [["Mg", "1a", 0, 0, 0], ["Mg", "2g", 0, 0, 0.1925], ["Mg", "2g", 0, 0, 0.3812], ["Zn", "2h", 0.5, 0.5, 0.0957], ["Zn", "2h", 0.5, 0.5, 0.288], ["Sn", "1d", 0.5, 0.5, 0.5]]}}, "values": {"formation_energy_eV_per_atom": -0.061, "energy_above_hull_meV_per_atom": 116, "cohesive_energy_eV_per_atom": 1.83, "band_gap_eV": 0.0, "states_at_fermi_level_per_eV_per_atom": 0.38, "unenhanced_sommerfeld_coefficient_mJ_per_K2_per_mol_of_atoms": 0.88, "density_g_per_cm3": 4.47, "volume_Å3_per_atom": 18.65, "magnetic_order": "none", "formation_energy_with_spin_orbit_eV_per_atom": -0.061, "band_gap_with_spin_orbit_eV": 0.0, "states_at_fermi_level_with_spin_orbit_per_eV_per_atom": 0.38, "dimensions_of_bonding": 3, "is_polar": false, "nearest_neighbours_Å": {"Mg–Zn": 2.82, "Mg–Sn": 3.22}, "neighbours": {"Mg1": "8 Zn at 2.82 Å and 6 Mg (4 at 3.23 and 2 at 3.31 Å)", "Mg2": "8 Zn (4 at 2.82 and 4 at 2.83 Å) and 6 Mg (4 at 3.23, 1 at 3.31 and 1 at 3.35 Å)", "Mg3": "4 Zn at 2.84 Å, 4 Sn at 3.22 Å and 4 Mg at 3.23 Å", "Zn1": "8 Mg at 2.82 Å and 6 Zn (4 at 3.23, 1 at 3.32 and 1 at 3.33 Å)", "Zn2": "8 Mg (4 at 2.83 and 4 at 2.84 Å) and 5 Zn (4 at 3.23 and 1 at 3.33 Å)", "Sn": "8 Mg at 3.22 Å and 4 Sn at 3.23 Å [cuboctahedron]"}, "shortest_distances_of_other_pairs_Å": {"Zn–Sn": 3.95}, "lowest_mixture_of_other_formulas": [{"formula": "MgZn2", "space_group": "P6_3/mmc", "share_of_atoms": 0.6, "formation_energy_eV_per_atom": -0.165, "structure_is_from": "the Materials Project"}, {"formula": "Mg2Sn", "space_group": "Fm-3m", "share_of_atoms": 0.3, "formation_energy_eV_per_atom": -0.26, "structure_is_from": "the Materials Project"}, {"formula": "Mg", "share_of_atoms": 0.1}], "energy_above_that_mixture_meV_per_atom": 116}, "notes_on_the_results": {"notes": ["DFT reaches this structure both by itself and after a learned potential has taken the relaxation's first steps. No distortion of lower symmetry was looked for, except any that an order of spins or orbitals brings, so the crystal may be unstable against one.", "No lower state came from starting with parallel spins."]}, "run_times": {"relaxation_and_ground_state": ["The learned potential PET-MAD, first guess at the structure, which DFT may not use (10 atoms): 10 s on 4 vCPUs (AMD EPYC).", "r²SCAN single point, 6 runs (10 atoms): from 7 s (162 k-points, light settings) to 17 s (162 k-points, spin-polarised, light settings) on 4 vCPUs, summing to 81 s.", "r²SCAN relaxation (10 atoms, 256 k-points, 9 steps): 15 s on 16 vCPUs (AMD EPYC).", "r²SCAN relaxation, 2 runs (10 atoms, 72 k-points): 12 s (2 steps) and 20 s (7 steps) on 4 vCPUs (AMD EPYC).", "r²SCAN single point with band energies (10 atoms, 288 k-points, bands at 145 k-points): 9 s on 16 vCPUs (AMD EPYC).", "r²SCAN single point with density of states (10 atoms, 98 k-points, 784-point k-mesh for the density of states): 13 s on 4 vCPUs (Intel Xeon).", "r²SCAN+SOC single point with density of states (10 atoms, 98 k-points, 784-point k-mesh for the density of states): 13 s on 16 vCPUs (AMD EPYC).", "Together these used 19 vCPU-minutes."]}}